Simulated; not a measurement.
{"series": "Mg in place of Ni at the grain boundaries of NiSi (MnP type)", "what_changes": "the boundary", "about": "These values are gathered from the members' own records, and the series may have further members that aren't given here. A pair of members is compared in the methods that have both. The methods disagree on it if two put it in opposite orders, each by more than any stated margin, and it's otherwise too close to tell if one is within that margin. Signs are counted likewise. A percentage is null where the mean size is within the margin. Agreement between methods doesn't show that they're right.", "quantities": [{"quantity": "segregation energy, in eV: the guest's lowest form at the boundary less its lowest in the bulk, so negative where it's bound", "methods_and_checks": ["r²SCAN relaxations, from a learned potential's search, with the other methods as single points on those structures, scaled to their own lattices. They're at 0 K, with one guest in a small periodic cell. A guest is kept to its named sort of site, in the bulk too, though it may prefer another. In our tests on 6 cases in conducting compounds, twice the area moved the lowest segregation energy by 0.03 eV on average (3% of the mean size, and at most 0.05 eV), and the change in the work of separation by 0.02 eV on average (2% of the mean size, and at most 0.03 eV). Harder searches on other potentials found a form over 0.05 eV lower, in the bulk or at the boundary, in 1 of 20 random cases, and on the faces in 1 of 20. The wider cells were of NiAl, RuAl and TiN, the searches were in those, ZrN and TaN, and neither had a silicide or an antisite. Too few measurements could be compared to pass or fail our segregation energies in conducting compounds. Against the only one, a loosely measured free energy in NiAl, r²SCAN bound the guest too strongly, by 438% of the measured size."], "members": [{"member": "(011) twin boundary", "r²SCAN": -0.84, "PBEsol": -0.79, "RPBE": -0.72}, {"member": "(110) twin boundary", "r²SCAN": -0.86, "PBEsol": -0.8, "RPBE": -0.77}], "agreement": {"margin": 0.05, "all methods": {"on_each_member's_sign": {"agree": 2, "disagree": 0}, "on_each_pair's_order": {"agree": 0, "disagree": 0, "too_close_to_tell": 1}}, "PBEsol against r²SCAN": {"on_each_member's_sign": {"agree": 2, "disagree": 0}, "on_each_pair's_order": {"agree": 0, "disagree": 0, "too_close_to_tell": 1}, "mean_difference": 0.055, "mean_absolute_difference_as_percent_of_the_mean_size": 6.5, "mean_absolute_difference_in_changes_between_members_as_percent_of_their_mean_size": null}, "RPBE against r²SCAN": {"on_each_member's_sign": {"agree": 2, "disagree": 0}, "on_each_pair's_order": {"agree": 0, "disagree": 0, "too_close_to_tell": 1}, "mean_difference": 0.105, "mean_absolute_difference_as_percent_of_the_mean_size": 12.4, "mean_absolute_difference_in_changes_between_members_as_percent_of_their_mean_size": null}}}, {"quantity": "change in the ideal work of separation, in eV for each guest, when the boundary is parted into two free faces, with the guest in its lowest form on or just under either face", "methods_and_checks": ["r²SCAN relaxations, from a learned potential's search, with the other methods as single points on those structures, scaled to their own lattices. They're at 0 K, with one guest in a small periodic cell. A guest is kept to its named sort of site, in the bulk too, though it may prefer another. In our tests on 6 cases in conducting compounds, twice the area moved the lowest segregation energy by 0.03 eV on average (3% of the mean size, and at most 0.05 eV), and the change in the work of separation by 0.02 eV on average (2% of the mean size, and at most 0.03 eV). Harder searches on other potentials found a form over 0.05 eV lower, in the bulk or at the boundary, in 1 of 20 random cases, and on the faces in 1 of 20. The wider cells were of NiAl, RuAl and TiN, the searches were in those, ZrN and TaN, and neither had a silicide or an antisite. Too few measurements could be compared to pass or fail our changes to cohesion in conducting compounds. r²SCAN had the right sign for 0 of 2 guests that mechanical tests find to strengthen NiAl's boundaries, or for 2 of 2 with the guest left where the cut finds it. No other compound was checked."], "members": [{"member": "(011) twin boundary", "r²SCAN": -1.56, "PBEsol": -1.63, "RPBE": -1.31}, {"member": "(110) twin boundary", "note": "So its faces are metastable, and the value of a guest that disturbs them is unsure by up to about 0.3 eV.", "r²SCAN": -2.34, "PBEsol": -2.48, "RPBE": -1.95}], "agreement": {"margin": 0.05, "all methods": {"on_each_member's_sign": {"agree": 2, "disagree": 0}, "on_each_pair's_order": {"agree": 1, "disagree": 0}}, "PBEsol against r²SCAN": {"on_each_member's_sign": {"agree": 2, "disagree": 0}, "on_each_pair's_order": {"agree": 1, "disagree": 0}, "mean_difference": -0.105, "mean_absolute_difference_as_percent_of_the_mean_size": 5.4, "mean_absolute_difference_in_changes_between_members_as_percent_of_their_mean_size": 9.0}, "RPBE against r²SCAN": {"on_each_member's_sign": {"agree": 2, "disagree": 0}, "on_each_pair's_order": {"agree": 1, "disagree": 0}, "mean_difference": 0.32, "mean_absolute_difference_as_percent_of_the_mean_size": 16.4, "mean_absolute_difference_in_changes_between_members_as_percent_of_their_mean_size": 17.9}}}]}